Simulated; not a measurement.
{"material": "amorphous SiO₂/largely crystalline HfO₂ with an oxide layer of 50% La and 50% Pr", "family": "dipole layers between amorphous silica and largely crystalline hafnia", "design": {"dopant": "Pr", "codopant": "La", "share": 50}, "added_cations_1e14_per_cm2": {"La": 3.63, "Pr": 3.63}, "method": "Learned potentials made this structure. NEP89 quenched the two films, and PET-MAD relaxed them, and then, with every mass set to 25 u, melted the middle of the stack at 5000 K, held it at 3200 K for 4.5 ps, cooled it to 1400 K in 9 ps and then to 100 K, and relaxed it. r²SCAN in our DFT code at 500 eV (PAW, Γ point, dipole correction) then relaxed it for up to 12 steps, towards 0.12 eV/Å. Atoms tagged 0 stayed where the potentials put them, and those tagged 2 moved as one body. The undoped stacks' and crystalline oxides' values were calculated beforehand in our DFT code, with the same PAW files. A threshold shift is the vacuum step of a blank, which is the same stack with a layer of HfO₂, less this stack's. The learned potential is poor for open 4f shells, so it melted La in place of Pr, and only the DFT relaxation tells the two apart. There Pr is trivalent, with its 4f electrons held in the core, so their levels are left out of the gap.", "check_against_measurements": "This method missed its check: for six elements, differences between mean shifts were 0.32 V off, where 0.25 was allowed and predicting no change gives 0.44. That supports a large change's direction, and not its size. The other quantities are unchecked. No measured shift was compared for Pr.", "limits": "There is no silicon channel, gate metal or fixed charge, and the layer was put at the interface by hand. The potentials have no explicit long-range electrostatics. PET-MAD's energies favour large dipoles more than r²SCAN's do, so it probably exaggerates differences between layers. The slab's free faces can set its gap. The melt's height is fixed by an assumed volume for each oxide, which the added thickness mostly repeats.", "note": "This is one small glass. Its step scatters from glass to glass by 0.6 to 1.2 V, depending on the layer, so only the mean of many is a prediction. A state's shares are as our DFT code divides it among the atoms, and another division would give other shares.", "caution": "Some of these results are doubtful; see the notes after them.", "zero_of_the_shifts": "The blank only adds HfO₂ to HfO₂, which should shift nothing, yet its vacuum step lies 0.26 ± 0.05 V from that of the stack with no layer, for an unknown cause. So the zero of these shifts is unsure by about that much, and those from the blank were mostly more negative than the measured ones.", "threshold_shift_of_all_cells_V": {"mean": -0.665, "standard_error": 0.074, "cells": 126, "mean_from_the_stack_with_no_layer": -0.4}, "r2SCAN": {"vacuum_step_hafnia_less_silica_eV": -0.668, "slab_gap_eV": 3.666, "highest_filled_state_shares": {"Si": 0.0, "O": 0.95, "Hf": 0.04, "Pr": 0.0, "La": 0.0}, "lowest_empty_state_shares": {"Si": 0.02, "O": 0.39, "Hf": 0.02, "Pr": 0.31, "La": 0.26}, "threshold_shift_V": -0.572, "largest_force_left_eV_per_angstrom": 0.128, "dopants": {"La": {"effective_coordination_number": 5.31, "oxygen_bond_angstrom": 2.407, "share_of_its_oxygens_on_Si": 0.26, "share_of_its_oxygens_on_Hf": 0.68}, "Pr": {"effective_coordination_number": 5.79, "oxygen_bond_angstrom": 2.409, "share_of_its_oxygens_on_Si": 0.39, "share_of_its_oxygens_on_Hf": 0.61}}, "Si_O_Si_bridges": 44, "oxygens_on_one_Si": 8, "O_O_bonds": 0}, "structure_from_the_learned_potentials": {"cell_angstrom": [10.5, 10.5, 30.0], "elements": "Si Si O O O O Si Si O Si Si Si O O Si O O O O O Si Si Si O Si Si O O Si Si O Si O O O O O Si Si O O O O O O O O O O O Si O Si O O O Si O O O Si O O O O O O O O Si Si O O O O O Hf Hf Hf O O O Hf O O O O O Hf O Hf O Hf O O O O Hf O O Hf O Hf Hf Hf O O Hf Hf O Hf O O O O O Hf O O O O O Hf Hf Hf O Hf O Hf O O O O O O Hf O O O O O Hf O Hf Pr O Pr O Pr O O La O O O La Pr La O O O O O La", "tags": "11101110100010000010101010011111000100001110011001001010010111100110010111211111121212222121212112221222111211222212111221212112221111222222112111111111111111111111", "positions_angstrom": [[4.183, 1.886, 14.024], [8.11, 1.058, 9.456], [1.982, 5.733, 9.888], [2.651, 1.291, 7.488], [4.762, 0.752, 15.069], [8.708, 7.292, 12.618], [2.486, 7.998, 12.733], [8.625, 1.405, 6.378], [0.908, 7.587, 12.491], [2.862, 2.906, 7.418], [1.826, 6.92, 8.771], [10.411, 3.842, 6.329], [3.37, 6.617, 12.771], [6.499, 3.457, 7.652], [7.624, 4.631, 7.696], [4.256, 3.054, 6.497], [7.015, 5.874, 6.872], [8.949, 10.359, 5.956], [3.098, 8.871, 11.482], [7.37, 8.236, 5.83], [10.016, 8.183, 13.132], [3.783, 0.12, 7.526], [2.891, 4.415, 10.232], [3.461, 9.398, 6.494], [7.251, 7.884, 12.04], [7.291, 8.768, 9.036], [8.755, 1.414, 8.022], [7.494, 3.879, 14.421], [9.682, 0.722, 12.074], [8.008, 3.855, 10.478], [10.08, 8.251, 14.722], [4.705, 5.895, 12.23], [2.096, 7.242, 5.625], [6.136, 8.044, 8.146], [7.091, 1.838, 5.892], [5.182, 4.915, 13.439], [9.135, 4.276, 7.242], [0.604, 6.722, 6.112], [6.324, 7.329, 6.683], [3.176, 3.6, 8.877], [3.167, 1.427, 12.834], [9.891, 9.723, 12.595], [7.415, 2.396, 10.043], [7.843, 4.937, 9.26], [9.776, 2.42, 5.747], [7.555, 8.111, 10.462], [1.612, 8.429, 9.44], [1.421, 3.504, 6.912], [3.222, 7.095, 7.948], [9.516, 3.832, 11.002], [3.409, 7.758, 6.47], [8.639, 8.682, 8.077], [6.35, 3.818, 13.27], [4.869, 7.239, 5.961], [2.034, 0.543, 10.557], [10.0, 7.893, 5.848], [8.78, 8.806, 6.429], [5.62, 2.356, 13.301], [7.026, 10.352, 9.284], [7.176, 4.16, 11.9], [2.05, 1.711, 11.687], [5.968, 6.861, 11.978], [2.199, 3.277, 11.211], [5.224, 0.85, 7.301], [3.758, 9.966, 8.986], [0.553, 1.643, 12.368], [4.251, 4.976, 10.948], [0.204, 5.249, 5.492], [0.657, 6.54, 7.73], [2.62, 9.565, 10.092], [5.748, 2.313, 6.78], [9.286, 0.651, 10.511], [6.884, 9.156, 12.938], [6.142, 2.45, 20.838], [7.835, 2.468, 24.503], [0.794, 7.676, 18.919], [7.353, 5.952, 18.962], [4.737, 4.23, 20.367], [4.787, 7.721, 20.323], [5.936, 0.983, 18.738], [3.616, 2.481, 20.59], [2.585, 5.972, 24.496], [9.907, 7.711, 20.379], [10.277, 2.47, 24.446], [0.797, 0.687, 18.978], [7.837, 5.966, 24.498], [2.579, 9.471, 24.5], [10.231, 7.723, 22.489], [8.982, 7.719, 24.075], [3.341, 7.794, 18.687], [6.395, 9.467, 22.975], [0.849, 2.519, 20.818], [8.983, 0.716, 24.078], [8.806, 5.885, 20.467], [7.508, 4.214, 22.686], [6.003, 7.494, 18.693], [8.866, 9.482, 20.408], [3.729, 0.719, 24.076], [4.981, 0.718, 22.491], [7.51, 0.715, 22.689], [2.102, 2.454, 19.192], [4.982, 7.717, 22.489], [3.729, 7.72, 24.072], [3.731, 4.22, 24.077], [9.88, 0.724, 20.417], [6.065, 9.476, 20.746], [0.871, 5.924, 20.79], [1.146, 5.972, 22.969], [8.362, 3.97, 16.377], [6.114, 5.982, 20.809], [6.395, 5.966, 22.974], [7.509, 7.719, 22.687], [4.981, 4.218, 22.492], [10.232, 0.719, 22.49], [0.856, 9.438, 20.85], [10.278, 5.971, 24.443], [2.12, 5.994, 19.058], [8.64, 1.524, 13.018], [3.397, 4.095, 18.609], [2.259, 7.723, 22.681], [2.26, 0.722, 22.684], [3.365, 0.708, 18.791], [6.394, 2.465, 22.976], [7.389, 2.494, 19.135], [1.143, 9.472, 22.97], [8.75, 0.991, 18.637], [4.741, 0.672, 20.405], [10.273, 9.472, 24.445], [1.146, 2.471, 22.972], [2.584, 2.471, 24.501], [8.818, 2.528, 20.646], [1.92, 6.224, 16.89], [6.996, 2.593, 16.903], [6.111, 4.199, 18.883], [5.02, 9.467, 24.443], [8.982, 4.216, 24.073], [5.026, 2.467, 24.449], [5.028, 5.971, 24.449], [7.83, 9.468, 24.508], [2.26, 4.221, 22.686], [3.593, 5.956, 20.461], [9.995, 4.218, 20.336], [10.232, 4.217, 22.487], [2.088, 9.466, 19.188], [4.606, 2.172, 17.077], [1.706, 9.428, 17.069], [10.398, 0.608, 16.752], [2.659, 8.682, 14.16], [9.59, 3.77, 13.212], [8.262, 9.98, 16.284], [3.553, 3.04, 14.963], [7.364, 9.504, 18.52], [9.996, 5.116, 15.35], [1.957, 2.185, 17.14], [3.577, 9.44, 20.596], [9.924, 7.109, 16.618], [3.213, 8.117, 16.233], [7.169, 0.269, 14.462], [8.712, 4.043, 18.528], [7.787, 5.823, 16.9], [8.707, 7.564, 18.638], [9.884, 2.634, 15.77], [0.87, 4.258, 18.774], [1.549, 4.049, 16.06]]}, "structure_after_r2SCAN": {"cell_angstrom": [10.5, 10.5, 30.0], "elements": "Si Si O O O O Si Si O Si Si Si O O Si O O O O O Si Si Si O Si Si O O Si Si O Si O O O O O Si Si O O O O O O O O O O O Si O Si O O O Si O O O Si O O O O O O O O Si Si O O O O O Hf Hf Hf O O O Hf O O O O O Hf O Hf O Hf O O O O Hf O O Hf O Hf Hf Hf O O Hf Hf O Hf O O O O O Hf O O O O O Hf Hf Hf O Hf O Hf O O O O O O Hf O O O O O Hf O Hf Pr O Pr O Pr O O La O O O La Pr La O O O O O La", "tags": "11101110100010000010101010011111000100001110011001001010010111100110010111211111121212222121212112221222111211222212111221212112221111222222112111111111111111111111", "positions_angstrom": [[3.951, 1.782, 13.864], [8.133, 1.019, 9.455], [1.956, 5.724, 9.873], [2.651, 1.291, 7.488], [4.601, 0.671, 14.868], [8.752, 7.258, 12.597], [2.548, 8.073, 12.565], [8.625, 1.405, 6.378], [0.999, 7.636, 12.181], [2.862, 2.906, 7.418], [1.826, 6.92, 8.771], [10.411, 3.842, 6.329], [3.416, 6.69, 12.693], [6.499, 3.457, 7.652], [7.624, 4.631, 7.696], [4.256, 3.054, 6.497], [7.015, 5.874, 6.872], [8.949, 10.359, 5.956], [3.206, 8.916, 11.341], [7.37, 8.236, 5.83], [10.156, 8.036, 13.03], [3.783, 0.12, 7.526], [2.839, 4.395, 10.228], [3.461, 9.398, 6.494], [7.282, 7.821, 12.011], [7.291, 8.768, 9.036], [8.755, 1.414, 8.022], [7.159, 3.473, 14.314], [9.588, 0.553, 12.06], [8.005, 3.844, 10.459], [10.506, 7.749, 14.576], [4.704, 5.884, 12.176], [2.096, 7.242, 5.625], [6.136, 8.044, 8.146], [7.091, 1.838, 5.892], [5.091, 4.872, 13.388], [9.135, 4.276, 7.242], [0.604, 6.722, 6.112], [6.324, 7.329, 6.683], [3.176, 3.6, 8.877], [2.91, 1.261, 12.742], [9.922, 9.637, 12.741], [7.468, 2.366, 10.027], [7.843, 4.937, 9.26], [9.776, 2.42, 5.747], [7.585, 8.096, 10.445], [1.578, 8.436, 9.386], [1.421, 3.504, 6.912], [3.222, 7.095, 7.948], [9.487, 3.872, 11.014], [3.409, 7.758, 6.47], [8.639, 8.682, 8.077], [6.111, 3.664, 13.11], [4.869, 7.239, 5.961], [1.864, 0.512, 10.445], [10.0, 7.893, 5.848], [8.78, 8.806, 6.429], [5.258, 2.298, 12.975], [7.026, 10.352, 9.284], [7.08, 4.056, 11.849], [1.866, 1.671, 11.588], [6.04, 6.749, 11.929], [2.118, 3.237, 11.163], [5.224, 0.85, 7.301], [3.758, 9.966, 8.986], [0.37, 1.606, 12.287], [4.209, 4.948, 10.923], [0.204, 5.249, 5.492], [0.657, 6.54, 7.73], [2.571, 9.582, 10.021], [5.748, 2.313, 6.78], [9.279, 0.467, 10.477], [6.847, 9.066, 12.905], [5.645, 2.007, 20.606], [7.313, 2.017, 24.274], [0.29, 7.241, 18.692], [6.851, 5.512, 18.762], [4.246, 3.794, 20.133], [4.269, 7.286, 20.082], [5.479, 0.536, 18.512], [3.124, 2.05, 20.386], [2.064, 5.522, 24.268], [9.411, 7.258, 20.164], [9.755, 2.02, 24.217], [0.343, 0.286, 18.824], [7.315, 5.516, 24.27], [2.057, 9.021, 24.272], [9.709, 7.273, 22.261], [8.46, 7.269, 23.847], [2.842, 7.382, 18.412], [5.873, 9.017, 22.747], [0.352, 2.089, 20.609], [8.461, 0.266, 23.849], [8.301, 5.432, 20.272], [6.986, 3.764, 22.458], [5.526, 7.055, 18.504], [8.368, 9.037, 20.19], [3.207, 0.268, 23.847], [4.459, 0.267, 22.263], [6.988, 0.265, 22.461], [1.632, 2.013, 18.996], [4.46, 7.266, 22.26], [3.207, 7.27, 23.844], [3.21, 3.769, 23.849], [9.388, 0.281, 20.216], [5.564, 9.033, 20.507], [0.364, 5.484, 20.56], [0.624, 5.522, 22.741], [7.953, 3.565, 16.249], [5.604, 5.498, 20.57], [5.873, 5.516, 22.746], [6.987, 7.268, 22.459], [4.459, 3.768, 22.264], [9.711, 0.268, 22.262], [0.349, 8.984, 20.621], [9.756, 5.521, 24.214], [1.599, 5.579, 18.827], [8.43, 1.286, 12.9], [2.935, 3.639, 18.359], [1.737, 7.273, 22.453], [1.738, 0.272, 22.456], [2.903, 0.28, 18.584], [5.872, 2.014, 22.747], [6.92, 2.037, 18.931], [0.621, 9.022, 22.742], [8.289, 0.543, 18.419], [4.258, 0.227, 20.176], [9.751, 9.022, 24.217], [0.624, 2.021, 22.744], [2.062, 2.021, 24.273], [8.319, 2.077, 20.445], [1.339, 5.75, 16.719], [6.634, 2.1, 16.678], [5.606, 3.708, 18.612], [4.498, 9.017, 24.215], [8.46, 3.766, 23.845], [4.504, 2.017, 24.221], [4.506, 5.521, 24.22], [7.309, 9.018, 24.28], [1.738, 3.77, 22.458], [3.092, 5.523, 20.203], [9.507, 3.773, 20.126], [9.71, 3.767, 22.259], [1.604, 9.036, 18.974], [4.188, 1.872, 16.943], [1.096, 9.095, 16.931], [9.97, 0.253, 16.646], [2.654, 8.804, 13.96], [9.279, 3.489, 13.224], [8.068, 9.327, 16.077], [3.283, 2.885, 14.843], [6.889, 9.055, 18.346], [9.52, 4.775, 15.238], [1.534, 1.729, 16.925], [3.076, 8.993, 20.388], [9.298, 6.833, 16.355], [2.348, 7.672, 15.882], [6.952, 0.168, 14.454], [8.235, 3.614, 18.354], [7.254, 5.393, 16.702], [8.203, 7.102, 18.446], [9.466, 2.248, 15.55], [0.401, 3.793, 18.562], [1.124, 3.62, 15.918]]}, "notes_on_the_results": {"known_limit": "Where our DFT code holds a lanthanide's 4f shell in the core, it uses pslibrary's PAW files with an added f projector. That projector was set by agreement with VASP, so a repeat in VASP isn't wholly independent. "}, "run_times": ["melt and quench of 2 cells with the learned potential PET-MAD, 64 runs (164 atoms): 2,612 to 6,873 s each on 4 vCPUs (AMD EPYC, Intel Xeon).", "r²SCAN relaxation in our DFT code, 126 runs (164 atoms): 172 to 1,145 s each on 16 vCPUs (AMD EPYC, Intel Xeon).", "HSE06 single point in our DFT code, 4 runs (164 atoms): 485 to 807 s each on 16 vCPUs (AMD EPYC, Intel Xeon)."]}